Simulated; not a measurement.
{"formula": "KNaOsO4", "space_group": "I-4", "property": "electric field gradients and quadrupole couplings", "method": {"name": "r²SCAN", "program": "dft", "known_error": "These runs use's own PAW data, which differ from the ground state's."}, "notes": ["The gradients are for atoms at rest. Vzz is the tensor's principal value of largest size. A coupling is the size of eQVzz/h, for the isotope's tabulated quadrupole moment Q (Stone, IAEA, INDC(NDS)-0833, 2021).", "Spin–orbit coupling is left out, which can move the gradients at and beside Os. In our tests it moved some heavy elements' by next to nothing, and Bi's in Bi₂Se₃ by over half.", "We haven't compared a gradient at Os with measurement, so the known error doesn't cover it.", "The remaining notes are on the crystal's structure and ground state.", "The gap in r²SCAN is typically 20 to 30% too narrow, by our tests."], "values": {"sites": {"K": {"Vzz_1e21_V_per_m2": 0.64, "asymmetry": 0.0, "isotope": "39K", "quadrupole_coupling_size_MHz": 0.94, "highest_NQR_line_MHz": 0.47}, "Na": {"Vzz_1e21_V_per_m2": 0.31, "asymmetry": 0.0, "isotope": "23Na", "quadrupole_coupling_size_MHz": 0.782, "highest_NQR_line_MHz": 0.391}, "Os": {"Vzz_1e21_V_per_m2": 26.9, "asymmetry": 0.0, "Vzz_axis": "along c", "isotope": "189Os", "quadrupole_coupling_size_MHz": 559, "highest_NQR_line_MHz": 279}, "O": {"Vzz_1e21_V_per_m2": 8.29, "asymmetry": 0.45, "isotope": "17O", "quadrupole_coupling_size_MHz": 5.13, "highest_NQR_line_MHz": 1.48}}}, "structure": {"cell": {"a": 6.008, "c": 7.464}, "sites": [["K", "2a", 0, 0, 0], ["Na", "2b", 0, 0, 0.5], ["Os", "2c", 0, 0.5, 0.25], ["O", "8g", 0.1595, 0.2688, 0.3233]], "relaxed_in": "r²SCAN", "starting_structure": "a calculated one from the Alexandria database"}, "ground_state": {"method": "r²SCAN", "program": "dft", "energy_above_hull_meV_per_atom": 98, "magnetic_order": "none"}, "notes_on_the_results": {"notes": ["By Löwdin's projections in the DFT code, Os's d orbitals hold 5.68 electrons, and dxy + dx²−y² − (dxz + dyz)/2 − dz² is −0.76, with z along the axis of Vzz. These counts move charge from anions to cations, so they compare only between sites with like neighbours, and to about 0.03 electron. A positive imbalance makes Vzz more positive, but uneven p orbitals, which aren't counted, often outweigh it."]}, "run_times": {"this_property": ["r²SCAN single point with electric field gradients (7 atoms, 288 k-points): 5 s on 4 vCPUs (AMD EPYC).", "r²SCAN single point (7 atoms, 288 k-points): 15 s on 4 vCPUs (Intel Xeon).", "Together these used 80 vCPU-seconds."]}}